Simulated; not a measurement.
{"formula": "Ca6Sn2NF", "space_group": "Fm-3m", "property": "refractive index and optical absorption", "method": {"name": "r²SCAN by independent particles, moved to HSE06's gap, without excitons, local fields, phonons or spin–orbit coupling", "program": "dft", "known_error": "In our tests on 54 crystals with direct gaps over 1.2 eV, it missed the refractive index measured below the gap by 3% on average, while Abbe numbers were about a quarter too high, and absorption near the edge was often only half the measured."}, "notes": ["The remaining notes are on the crystal's structure and ground state.", "With spin–orbit coupling a gap in r²SCAN is usually too narrow, so it needn't be nearer the real one than the gap without."], "caution": "Some of these results are doubtful; see the notes after them.", "structure": {"cell": {"a": 9.78}, "sites": [["Ca", "24e", 0.241, 0, 0], ["Sn", "8c", 0.25, 0.25, 0.25], ["N", "4a", 0, 0, 0], ["F", "4b", 0.5, 0.5, 0.5]], "relaxed_in": "r²SCAN", "starting_structure": "a calculated one from the Materials Project"}, "values": {"refractive_index_at_long_wavelengths": 3.65, "electronic_permittivity": 13.3, "refractive_index_at_589_nm": 3.47, "abbe_number": null, "onset_of_direct_absorption_at_1_per_μm_eV": 0.61, "onset_above_band_gap_eV": 0.0, "onset_of_direct_absorption_at_10_per_μm_eV": 1.18, "direct_absorption_at_589_nm_per_μm": 27, "efficiency_of_an_ideal_solar_cell_0.5_μm_thick_by_direct_absorption_percent": 19.2}, "ground_state": {"method": "r²SCAN", "program": "dft", "energy_above_hull_meV_per_atom": 0, "magnetic_order": "none"}, "notes_on_the_results": {"notes": ["Every transition is moved up by 0.23 eV, which makes the least direct gap 0.61 eV, as in HSE06. That is also its band gap.", "The transition across r²SCAN's least direct gap, at Γ, is allowed: its Kane energy 2|p|²/m is 4.39 eV, as a mean over polarisations. Several states lie at each end, and the Kane energy is summed over those at one end.", "Up to 8 eV, the mean ε₂, smoothed, has peaks of 11 at 2.7 eV, 14 at 3.8 eV, 9.3 at 4.8 eV and 2.3 at 7.3 eV.", "Light of 589 nm lies above the direct gap, so the index there is the real part of a complex one, which we haven't tested and which can change fast with the wavelength. The index doesn't rise from 656 nm to 486, where it is 3.52 and 3.26, so it has no Abbe number.", "Sunlight (AM1.5G) offers 61.9 mA/cm² above the band gap of 0.61 eV, of which a film 500 nm thick on a mirror, with no reflection at its front, absorbs 61.7. With only the radiative loss of a perfect absorber with that gap, a film's efficiency would be 19.2%.", "Spin–orbit coupling, which is left out, narrows the least direct gap by 0.12 eV, and may move the onsets by as much.", "The onsets share the error of HSE06's gap. In our tests on 27 semiconductors to which it gave under 1 eV, HSE06 missed the measured gap by 0.2 eV on average.", "The remaining notes are on the crystal's structure and ground state.", "In r²SCAN, a gap as narrow as this crystal's is often half the real one, or less."]}, "run_times": {"this_property": ["HSE06 single point (10 atoms, 4×4×4 k-mesh): 12 s on 16 vCPUs (AMD EPYC).", "r²SCAN single point with independent-particle optics, 2 runs (10 atoms, 5×5×5 k-mesh): 10 s (1 k-point for the optics, 43 empty bands) and 1.8 min (74 empty bands) on 4 vCPUs (AMD EPYC).", "Together these used 11 vCPU-minutes."]}}